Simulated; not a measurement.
{"formula": "C13H8N2O5", "space_group": "P-1", "property": "relaxed structure and formation energy", "method": {"name": "r²SCAN+rVV10", "program": "dft", "known_error": "On molecular and organic crystals with hydrogen in our tests, none with a Hubbard U, it put 14 formation energies 0.1 eV per atom below their measured enthalpies, and made volumes 5% too small, on average. Its competing phases and elements may have used any of our builds. Put on one zero, their energies agreed within 0.13 meV per atom in nine of ten, but about one magnetic run in fifty ended in another state."}, "notes": ["A learned potential took the relaxation's first steps, and DFT finished it. No distortion of lower symmetry was looked for, except any that an order of spins or orbitals brings, so the crystal may be unstable against one.", "The hull is built from a list of measured and predicted phases of these elements, in the same method. Most of those were relaxed by a learned potential and then loosely by DFT, which in a few left the potential's cell as it was.", "The formation energy leaves out zero-point energy, which matters with so much hydrogen.", "The cohesive energy is relative to free atoms, and not to free molecules.", "An organic compound can lie far above the hull and still keep, since its bonds change only over high barriers.", "The groups are judged by their atoms' distances, and leave out bonds to metals.", "A label such as C1 counts that element's sites, in the structure's order.", "The formation energy is relative to graphite, H₂ molecules, O₂ molecules and N₂ molecules.", "Our list of phases has no other structure of this formula, so none was compared.", "In a crystal of molecules, the gap in r²SCAN+rVV10 was typically 35 to 45% narrower than by G₀W₀ in our tests."], "values": {"formation_energy_eV_per_atom": -0.098, "energy_above_hull_meV_per_atom": 469, "cohesive_energy_eV_per_atom": 5.2, "band_gap_eV": 2.66, "gap_is_direct": false, "least_direct_gap_eV": 2.68, "density_g_per_cm3": 1.65, "volume_Å3_per_atom": 9.81, "magnetic_order": "none", "covalent_groups_of_non_metals_per_formula_unit": {"C13H8N2O5": 1}, "dimensions_of_bonding": 0, "is_polar": false, "nearest_neighbours_Å": {"C–H": 1.08, "C–O": 1.22, "O–N": 1.22, "C–C": 1.38}, "neighbours": {"C1 and C8": "3 C at 1.39 to 1.49 Å", "C2, C3, C6, C7, C9, C10, C11 and C13": "1 H at 1.08 Å and 2 C at 1.38 to 1.40 Å (C–C–C 118 to 121°)", "C4": "1 O at 1.22 Å and 2 C at 1.49 Å", "C5 and C12": "2 C at 1.38 to 1.39 Å and 1 N at 1.46 Å", "H1, H2, H3, H4, H5, H6, H7 and H8": "1 C at 1.08 Å", "O1": "1 C at 1.22 Å", "O2, O3, O4 and O5": "1 N at 1.22 to 1.23 Å", "N1 and N2": "2 O at 1.22 to 1.23 Å (124° apart) and 1 C at 1.46 Å"}, "lowest_mixture_of_other_formulas": [{"formula": "NH4HCO3", "space_group": "Pccn", "share_of_atoms": 0.536, "formation_energy_eV_per_atom": -0.965, "structure_is_from": "the Materials Project"}, {"formula": "C", "share_of_atoms": 0.393}, {"formula": "C3H3O3N3", "space_group": "C2/c", "share_of_atoms": 0.071, "formation_energy_eV_per_atom": -0.711, "structure_is_from": "the Materials Project"}], "energy_above_that_mixture_meV_per_atom": 469}, "structure": {"cell": {"a": 7.375, "b": 7.867, "c": 10.361, "alpha": 76.57, "beta": 85.62, "gamma": 69.96}, "sites": [["C", "2i", 0.0014, 0.0419, 0.2571], ["C", "2i", 0.0451, 0.2048, 0.2132], ["C", "2i", 0.0827, 0.8936, 0.1942], ["C", "2i", 0.1255, 0.9852, 0.6266], ["C", "2i", 0.1722, 0.2121, 0.1078], ["C", "2i", 0.2049, 0.9078, 0.0866], ["C", "2i", 0.252, 0.0678, 0.0428], ["C", "2i", 0.3067, 0.833, 0.6107], ["C", "2i", 0.3389, 0.4377, 0.4243], ["C", "2i", 0.3911, 0.6825, 0.7145], ["C", "2i", 0.4011, 0.8492, 0.4888], ["C", "2i", 0.4251, 0.2863, 0.5261], ["C", "2i", 0.4338, 0.4514, 0.3035], ["H", "2i", 0.0132, 0.6789, 0.7392], ["H", "2i", 0.0433, 0.7698, 0.2282], ["H", "2i", 0.2024, 0.5404, 0.4406], ["H", "2i", 0.2616, 0.7948, 0.0357], ["H", "2i", 0.3229, 0.6681, 0.8108], ["H", "2i", 0.3388, 0.9656, 0.4077], ["H", "2i", 0.3429, 0.0849, 0.9574], ["H", "2i", 0.372, 0.5667, 0.2217], ["O", "2i", 0.0826, 0.1353, 0.5476], ["O", "2i", 0.1225, 0.5202, 0.0994], ["O", "2i", 0.1856, 0.3968, 0.6726], ["O", "2i", 0.3576, 0.3756, 0.9843], ["O", "2i", 0.3973, 0.1242, 0.7381], ["N", "2i", 0.221, 0.3809, 0.0604], ["N", "2i", 0.329, 0.2686, 0.6546]], "relaxed_in": "r²SCAN+rVV10", "before_relaxation": {"source": "a measured one from the Crystallography Open Database", "space_group": "P-1", "cell": {"a": 7.509, "b": 7.967, "c": 10.623, "alpha": 75.53, "beta": 83.95, "gamma": 69.2}, "sites": [["C", "2i", 0.0012, 0.0444, 0.2569], ["C", "2i", 0.0461, 0.2055, 0.2143], ["C", "2i", 0.0799, 0.8992, 0.1935], ["C", "2i", 0.1259, 0.9827, 0.6273], ["C", "2i", 0.1716, 0.214, 0.1088], ["C", "2i", 0.2014, 0.9143, 0.0863], ["C", "2i", 0.2497, 0.073, 0.0432], ["C", "2i", 0.3073, 0.8312, 0.611], ["C", "2i", 0.3394, 0.4378, 0.4241], ["C", "2i", 0.3913, 0.6832, 0.7137], ["C", "2i", 0.4008, 0.8462, 0.4898], ["C", "2i", 0.4258, 0.2887, 0.5248], ["C", "2i", 0.4339, 0.4502, 0.304], ["H", "2i", 0.0129, 0.6843, 0.7346], ["H", "2i", 0.0462, 0.774, 0.2291], ["H", "2i", 0.1981, 0.5301, 0.4417], ["H", "2i", 0.2537, 0.7987, 0.0401], ["H", "2i", 0.3238, 0.6659, 0.809], ["H", "2i", 0.338, 0.964, 0.4115], ["H", "2i", 0.3456, 0.0904, 0.9612], ["H", "2i", 0.3709, 0.5639, 0.2232], ["O", "2i", 0.0834, 0.1316, 0.5489], ["O", "2i", 0.1218, 0.5201, 0.0997], ["O", "2i", 0.184, 0.3994, 0.6683], ["O", "2i", 0.359, 0.3758, 0.9887], ["O", "2i", 0.3965, 0.1301, 0.7354], ["N", "2i", 0.2211, 0.3817, 0.0623], ["N", "2i", 0.3289, 0.2725, 0.6521]]}}, "measured": ["Measured at 100 K: a = 7.509 Å, b = 7.967 Å, c = 10.623 Å, α = 75.53°, β = 83.95° and γ = 69.20° (Thakur and Singh, Crystal Growth & Design, 2015; COD 4513189). The relaxed volume is 4.5% smaller. In the measured cell, the relaxed fractional coordinates put every atom within 0.10 Å of its measured place."], "notes_on_the_results": {"notes": ["The strongest bonds, judged by their lengths, form separate C₁₃H₈O₅N₂ groups, and the shortest contact between those is H–O at 2.24 Å. Between atoms other than H it is O–N at 2.79 Å.", "No moments survive from a start with parallel spins.", "The band gap is indirect, from a point near k = (−0.36, 0.18, 0.47) to the zone-boundary point k = (0.5, 0.5, 0). The least direct gap lies at a point near k = (−0.44, 0.08, 0.35). Here k is in the reciprocal axes of the conventional cell."]}, "run_times": {"relaxation_and_ground_state": ["The learned potential PET-MAD, first guess at the structure, which DFT may not use (56 atoms): 31 s on 4 vCPUs (AMD EPYC).", "r²SCAN+rVV10 single point (56 atoms, 18 k-points, spin-polarised): 14 s on 16 vCPUs (AMD EPYC).", "r²SCAN+rVV10 relaxation, 3 runs (56 atoms): from 10 s (18 k-points, 2 steps) to 34 s (18 k-points, 14 steps) on 16 vCPUs (AMD EPYC), summing to 65 s.", "r²SCAN+rVV10 single point with band energies, 3 runs (56 atoms, 18 k-points): from 17 s (bands at 63 k-points) to 28 s (bands at 108 k-points) on 16 vCPUs, summing to 62 s.", "Together these used 40 vCPU-minutes."]}}